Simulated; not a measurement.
{"step": "SiH3OC(CF3)(CHC(CF3)(O))* → SiH2OC(CF3)(CHC(CF3)(O))* + H*", "face": "Rh(211)", "about": "Part of a network of reactions for the thermal atomic layer deposition of Rh on itself. The slab was cut from the crystal at rev-vdW-DF2's lattice (a = 3.811 Å), and is 8.4 Å thick, with its lowest 50% of atoms held. It has (111) terraces three atoms wide, between (100) steps. In rev-vdW-DF2's tests of this slab with Cl, CO and an adatom, a finer k-mesh than the energies' moved an energy of adsorption by up to 0.02 eV (1.3%), a wider cell (where the site was the same) by 0.006 eV (0.4%), and more held layers by 0.03 eV (1.7%), where the percentages are of those energies' mean size. The clean slab has no moment in rev-vdW-DF2, but r²SCAN+rVV10 has a magnetic state that is 2 meV an atom lower, which isn't used.", "method": "Plane-wave PAW DFT in our DFT code. rev-vdW-DF2 made the structures and vibrations, from starts that learned potentials proposed, and r²SCAN+rVV10, optB88-vdW and RPBE are single points on those structures. optB88-vdW is close kin to rev-vdW-DF2, so their agreement shows little, and RPBE has no dispersion, so it binds large fragments too weakly. A star marks what is adsorbed. Each fragment is alone in its cell on a clean face, where a film that grows is crowded and rough. Energies are electronic, with no zero-point energy unless they say so. The slab is Rh120, with its lowest 60 atoms held, in a cell of 1.78 nm² by 30 Å, with a dipole correction. Its k-mesh is 2×2 shifted for structures and 2×2 shifted for energies, which are extrapolated from a Gaussian smearing of 0.2 eV. Each energy had a search for lower electronic states. rev-vdW-DF2's also tested for a magnet, and the other methods have spin only where it found one. Wavenumbers are with the slab held still, so by the reduced mass the stretch of a bond to one of its atoms is too low, by up to about half where that atom is much the lighter. Reactants and products are each at their lowest found, and apart, from runs that aren't among those timed here. For a metal complex that any cycle doses, a whole silane, H2, O2, O3 and N2O, that is only among the forms in which it lands from the gas. Free molecules and solids were relaxed in rev-vdW-DF2 too, in cells and meshes of their own, and each method has one cutoff for them and the slab. Atoms count as bonded within 1.22 times the sum of their covalent radii plus 0.1 Å, and hollows of different stacking aren't told apart.", "search": "The learned potential PET-MAD began 18 scans and 40 guesses with the bonds half made, and refined the lowest. DFT tried 1 of the lowest paths, and a lower one may exist. Moves between sites and conformers are taken to be faster than the step. One calculator jumped between all these structures, which is the likely cause of any warning on its trajectory's energy.", "known_errors": ["Against 15 barriers of small molecules on Ru, Rh, Ir and NiAl, derived from measurements (three are those of functionals that match molecular beams, one of them RPBE), the mean absolute error was 0.41 eV (46% of the mean size) in rev-vdW-DF2, 0.50 (55%) in r²SCAN+rVV10, 0.35 (39%) in optB88-vdW and 0.16 (18%) in RPBE. On average rev-vdW-DF2 put the 7 from the gas 0.56 eV (77%) too low, the 5 splittings on the surface 0.29 eV (31%) too low and the 3 recombinations 0.28 eV (22%) too high. In rev-vdW-DF2, 29 differences between them of over 0.2 eV (0.87 on average) were 58% off, and 86% had the right sign. So rev-vdW-DF2 missed our pass mark (0.2 eV and 25%, with differences under 50% off and 85% right in sign). RPBE met it. Trends between faces are barely tested. No measured case had a halogen, a precursor or a large ligand, or was on Mo or a silicide.", "A random 162 steps were searched again on PET-MAD alone, about three times as hard and from another seed. In rev-vdW-DF2 its top was over 0.1 eV lower (about 14% of a typical barrier) in 24, and that much higher in 11. Only 10 of the lower ones were converged saddles that lead to the products, and those were at most 0.5 eV lower.", "As a test of the program alone, VASP made r²SCAN+rVV10 single points on the same structures for 1099 steps of smaller fragments without spin. Its barriers differed from our DFT code's by a mean 0.004 eV (0.6% of their mean size), and by at most 0.03."], "outcome": "In DFT a rough band between a minimum of the reactants and one of the products showed no saddle above both, so the top is the highest minimum on it.", "reaction_energy_eV": {"rev-vdW-DF2": -1.49, "r²SCAN+rVV10": -1.9, "optB88-vdW": -1.1, "RPBE": -0.72, "range": "1.18 eV, 91% of their mean size (0.80 eV without RPBE)", "signs": "agree"}, "in_rev-vdW-DF2": {"apart": {"SiH3OC(CF3)(CHC(CF3)(O))*": "O to 1 Rh; C to 1 Rh (×3)", "H*": "H to 2 Rh", "SiH2OC(CF3)(CHC(CF3)(O))*": "O to 2 Rh; C to 1 Rh (×3); O to 1 Rh; Si to 5 Rh; H to 1 Rh (×2)"}, "along_the_path": {"before": {"eV_against_the_top_on_the_structures_mesh": 0.0, "parting_Si7–H9_Å": 1.49, "bonded": "no bond to the slab"}, "top": {"eV_against_the_top_on_the_structures_mesh": 0.0, "parting_Si7–H9_Å": 1.49, "bonded": "no bond to the slab"}, "after": {"eV_against_the_top_on_the_structures_mesh": -3.89, "parting_Si7–H9_Å": 2.94, "bonded": "O to 1 Rh; C to 1 Rh (×3); Si to 3 Rh; H to 3 Rh; H to 2 Rh"}}, "at_the_top": {"bonds_to_the_slab_Å": "none, and the nearest contact is 2.98 Å", "own_bonds_Å": {"O1–C2": 1.23, "C2–C3": 1.44, "C3–C5": 1.36, "C5–O6": 1.31, "O6–Si7": 1.71, "Si7–H8": 1.48, "Si7–H9": 1.49, "Si7–H10": 1.48, "C5–C11": 1.53, "C11–F12": 1.35, "C11–F13": 1.35, "C11–F14": 1.35, "C2–C15": 1.56, "C15–F16": 1.36, "C15–F17": 1.33, "C15–F18": 1.36}, "bader_charge_e": -0.08, "bader_charges_e": {"O1": -1.08, "C2": 0.99, "C3": -0.01, "C5": 0.68, "O6": -1.34, "Si7": 2.8, "C11": 1.77, "F12": -0.62, "F13": -0.62, "F14": -0.65, "C15": 1.74, "F16": -0.63, "F17": -0.62, "F18": -0.63}, "work_function_eV": {"clean": 5.14, "with_it": 4.93}, "largest_move_of_a_slab_atom_Å": 0.01, "wavenumbers_cm-1": "7 13 15 18 28 31 34 55 59 75 85 106 127 202 223 239 292 295 304 330 365 413 486 503 531 540 632 668 678 698 703 714 750 789 825 897 931 948 979 1030 1059 1085 1115 1131 1150 1221 1280 1429 1578 1690 2178 2202 2237 3089", "structure_Å": "O1 0.00 0.00 5.73; C2 -0.09 0.03 4.51; C3 -1.08 -0.66 3.71; H4 -1.09 -0.50 2.63; C5 -2.06 -1.43 4.26; O6 -2.24 -1.77 5.52; Si7 -1.23 -2.11 6.85; H8 -1.24 -0.99 7.82; H9 -1.96 -3.27 7.43; H10 0.11 -2.55 6.39; C11 -3.16 -2.03 3.38; F12 -4.38 -1.64 3.82; F13 -3.11 -3.38 3.43; F14 -3.04 -1.65 2.09; C15 0.92 0.91 3.71; F16 0.26 1.83 2.96; F17 1.77 1.54 4.51; F18 1.63 0.12 2.86"}}, "notes": ["SiH3OC(CF3)(CHC(CF3)(O))* is taken as it lands from the gas, with no full bond from its Si to the slab. A form with one may be much lower, and may be the one in which it lands on another face.", "Whatever has over nine atoms other than H is in a wider cell than the rest. Each energy is taken against its own cell's clean slab.", "Past the top further bonds part, to give SiHOC(CF3)(CHC(CF3)(O))* + 2 H*, so the path doesn't end at the equation's products, and any backward rate follows only from detailed balance."], "doubts": ["Some of these results are doubtful; see the notes after them."], "notes_on_the_results": {"doubts": ["On PET-MAD the molecule broke as it landed in 52 of 64 tries, so it probably also has a faster way to split than this one."]}, "run_times": ["a search for a fragment's poses with the learned potential PET-MAD (138 atoms): 1,046 s on 16 vCPUs (AMD EPYC).", "a search for a step's saddles with the learned potential PET-MAD (138 atoms): 1,618 s on 16 vCPUs (AMD EPYC).", "rev-vdW-DF2 search for a saddle and its ends in our DFT code, with the learned potential PET-MAD choosing the steps (138 atoms): 4,793 s on 16 vCPUs (AMD EPYC).", "rev-vdW-DF2 relaxation of a slab in our DFT code (120 atoms): 124 s on 16 vCPUs (AMD EPYC).", "rev-vdW-DF2 single point on a slab in our DFT code, with a search for lower electronic states, 3 runs (120 to 138 atoms): 100 to 1,045 s each on 16 vCPUs (AMD EPYC).", "r²SCAN+rVV10 single point on a slab in our DFT code, with a search for lower electronic states, 2 runs (120 to 138 atoms): 256 to 528 s each on 16 vCPUs (AMD EPYC).", "optB88-vdW single point on a slab in our DFT code, with a search for lower electronic states, 2 runs (120 to 138 atoms): 78 to 226 s each on 16 vCPUs (AMD EPYC).", "RPBE single point on a slab in our DFT code, with a search for lower electronic states, 2 runs (120 to 138 atoms): 68 to 136 s each on 16 vCPUs (AMD EPYC).", "rev-vdW-DF2 force constants of an adsorbate by finite differences in our DFT code, 3 runs (138 atoms): 2,534 to 2,815 s each on 16 vCPUs (AMD EPYC)."]}